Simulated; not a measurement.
{"material": "amorphous Ta₈₅La₁₅ oxide", "nominal_atomic_percent": {"La": 4.48, "O": 70.15, "Ta": 25.37}, "how_its_cells_were_made": "The learned potential PET-MAD-S 1.6 cooled 6 melts of about 100 atoms (starting temperature 4100 to 4400 K) at 91 to 98 K/ps, with its pressure corrected to DFT's, to 45% of their starting temperature, and then to 300 K in a few ps. VASP, in r²SCAN+rVV10 without spin, then relaxed each glass's atoms and volume at 0 K. Springs kept the hot anions from pairing. So fast a quench leaves more disorder than a real glass has, and the composition may really crystallise or unmix.", "cell": "Number 5 of 6. One cell's values scatter about the glass's.", "atoms_in_the_cell": {"La": 5, "O": 70, "Ta": 25}, "structure": {"method": "A learned potential's quench, last relaxed in r²SCAN+rVV10 by our DFT code.", "cubic_cell_side_angstrom": 11.203, "positions_angstrom": {"La": [[5.43, 11.01, 3.74], [5.76, 6.11, 2.34], [7.86, 2.54, 6.1], [3.32, 2.71, 2.22], [8.43, 0.76, 10.41]], "O": [[1.22, 0.56, 9.53], [4.15, 7.71, 2.3], [9.71, 3.98, 4.65], [5.9, 9.5, 8.7], [5.66, 7.89, 10.7], [9.97, 7.69, 7.53], [1.57, 0.29, 6.01], [5.74, 9.54, 5.94], [0.73, 3.87, 9.54], [0.27, 0.08, 3.55], [3.29, 3.28, 4.66], [7.27, 9.95, 2.8], [10.33, 7.47, 10.86], [8.19, 7.84, 9.32], [2.91, 0.82, 3.87], [10.42, 2.22, 10.52], [3.75, 10.8, 9.86], [3.56, 9.64, 4.65], [10.74, 5.09, 0.8], [5.25, 1.24, 8.61], [9.62, 1.25, 5.31], [4.23, 10.02, 1.3], [4.6, 0.92, 5.95], [6.57, 5.61, 9.02], [1.45, 6.35, 9.69], [6.98, 1.86, 4.0], [3.1, 8.55, 10.66], [8.12, 2.91, 9.09], [0.99, 8.83, 5.2], [7.44, 7.14, 3.81], [1.03, 5.54, 7.01], [3.35, 7.2, 5.06], [1.79, 6.83, 1.2], [7.22, 0.43, 6.97], [1.06, 9.88, 0.23], [9.2, 5.0, 10.03], [7.54, 5.17, 5.86], [5.26, 5.25, 4.69], [0.79, 2.68, 5.92], [3.03, 2.48, 7.47], [1.24, 1.22, 1.11], [1.91, 3.78, 0.63], [5.37, 3.89, 1.9], [7.68, 2.74, 0.6], [3.44, 5.2, 2.78], [6.51, 10.85, 11.08], [10.19, 9.18, 2.2], [5.74, 3.6, 7.31], [0.82, 8.93, 8.78], [10.48, 10.2, 6.71], [3.59, 10.01, 7.34], [3.61, 4.72, 9.12], [7.59, 4.39, 3.14], [9.48, 6.3, 2.54], [10.17, 1.74, 7.99], [9.73, 0.38, 1.13], [3.09, 2.22, 10.25], [5.57, 3.4, 10.29], [9.6, 10.14, 9.58], [5.33, 1.42, 2.06], [9.99, 4.22, 7.29], [5.65, 7.19, 7.14], [1.28, 5.03, 4.43], [10.17, 6.45, 5.22], [7.41, 5.43, 0.51], [9.16, 8.93, 4.7], [1.77, 9.51, 2.59], [3.2, 7.54, 7.78], [8.04, 7.81, 1.14], [3.7, 5.17, 6.61]], "Ta": [[8.64, 5.59, 4.21], [2.82, 8.48, 1.38], [0.03, 4.44, 5.72], [2.91, 1.8, 5.73], [5.71, 5.29, 6.53], [1.83, 10.37, 4.34], [4.11, 8.58, 6.27], [5.05, 9.83, 10.81], [7.22, 4.19, 10.23], [10.17, 8.48, 9.25], [10.47, 8.4, 5.84], [2.49, 5.89, 8.12], [10.86, 0.85, 6.51], [1.98, 10.01, 9.79], [1.15, 2.11, 10.68], [5.55, 11.02, 7.39], [11.18, 10.74, 1.75], [8.46, 8.61, 2.85], [3.17, 5.38, 4.58], [10.09, 3.57, 9.04], [6.44, 7.59, 9.02], [9.16, 6.29, 0.64], [4.25, 2.86, 8.95], [6.75, 2.72, 2.28], [1.19, 5.43, 0.11]]}}, "density": {"method": "The volume that VASP's r²SCAN+rVV10 gave after the learned potential's quench.", "known_error": "It was 4% from the measured density (root mean square) in 45 oxide glasses and dense films.", "g_per_cm3": 7.49}, "thermal_conductivity": {"method": "Calculated by the harmonic theory of Allen and Feldman, in r²SCAN+rVV10 without spin, by our plane-wave PAW DFT code. That relaxed the cell's atoms again at its volume, to 0.003 eV/Å, and found its force constants by perturbation theory, at 500 eV and Γ. They were interpolated to 4×4×4 wavevectors, with the long-ranged forces of the Born charges. A mode's diffusivity sums its couplings to the others by the heat flux, and we gave that sum's delta function a Gaussian's standard deviation of 1.1 meV, which is four spacings of the lower half of the modes. The modes have Bose–Einstein statistics, and the structure is frozen at every temperature. Anharmonicity, the long free paths of sound waves, any electrons' heat and a film's interfaces are left out.", "known_error": "It usually reads low, and it failed its check on films. For about 55 bulk oxide glasses at room temperature, it gave a median 0.8 of the measured value, and 0.65 to 1.1 for eight in ten. About a quarter of those were measured as diffusivities, which we multiplied by our own heat capacities. For 19 oxide and nitride films the median was 0.8 too, but that range was 0.5 to 1.6, and it predicted the changes between one laboratory's films no better than assuming none. In–Zn and In–Ga–Zn oxides read 0.45 to 0.75, and no oxide of Hf or Zr could be checked. Other temperatures are nearly unchecked, and the cold values can be much lower still, as Si₃N₄'s was at 100 K.", "cautions": ["Some of these results are doubtful; see the notes after them."], "at_300_k_w_per_m_k": 0.639, "along_x_y_and_z_at_300_k_w_per_m_k": [0.633, 0.714, 0.57], "by_temperature_w_per_m_k": {"100 K": 0.354, "150 K": 0.463, "200 K": 0.541, "250 K": 0.597, "300 K": 0.639, "400 K": 0.693, "500 K": 0.725, "600 K": 0.744}, "notes_on_the_results": {"cautions": ["In this cell, some interpolated modes away from Γ are imaginary, and are left out."]}}, "dielectric_response": {"method": "Perturbation theory in r²SCAN+rVV10 by our DFT code, on a shifted 2×2×2 mesh, with the ions' part from the harmonic modes at Γ. One soft mode can dominate that part in a cell.", "known_error": "These weren't themselves checked against measurements. In 356 oxide cells both constants were a median 2% above those of a method in VASP, whose static constant erred by about 25% against measured oxides. That one was 1.6 to 1.8 times too high for five of nine films with much La or Zr, and only 0.4 to 0.6 of the four highest measured constants, those of Nb₂O₅, SrTa₂O₆, LaLuO₃ and a bismuth borate.", "electronic_dielectric_constant": 4.23, "static_dielectric_constant": 24.2, "mean_born_charges_e": {"La": 4.51, "O": -2.46, "Ta": 6.0}}, "run_times": ["r²SCAN+rVV10 relaxation, perturbation theory with a field and Allen–Feldman sums in our DFT code (100 atoms): 613 s on 16 vCPUs (AMD EPYC)."]}